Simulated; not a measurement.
{"material": "amorphous SiO₂/largely crystalline HfO₂ with an oxide layer of 50% Eu and 50% Zr", "family": "dipole layers between amorphous silica and largely crystalline hafnia", "design": {"dopant": "Zr", "codopant": "Eu", "share": 50}, "added_cations_1e14_per_cm2": {"Eu": 3.63, "Zr": 3.63}, "method": "Learned potentials made this structure. NEP89 quenched the two films, and PET-MAD relaxed them, and then, with every mass set to 25 u, melted the middle of the stack at 5000 K, held it at 3200 K for 4.5 ps, cooled it to 1400 K in 9 ps and then to 100 K, and relaxed it. r²SCAN in VASP at 420 eV (PAW, Γ point, dipole correction) then relaxed it for up to 12 steps, towards 0.12 eV/Å. Atoms tagged 0 stayed where the potentials put them, and those tagged 2 moved as one body. A threshold shift is the vacuum step of a blank, which is the same stack with a layer of HfO₂, less this stack's. The learned potential is poor for open 4f shells, so it melted Y in place of Eu, and only the DFT relaxation tells the two apart. There Eu is trivalent, with its 4f electrons held in the core, so their levels are left out of the gap. Our DFT code has no PAW file of Eu, Gd or Yb with 4f in the core, so VASP calculated these cells. The undoped ones are our DFT code's.", "check_against_measurements": "This method missed its check: for six elements, differences between mean shifts were 0.32 V off, where 0.25 was allowed and predicting no change gives 0.44. That supports a large change's direction, and not its size. The other quantities are unchecked. No measured shift was compared for Eu. No measured shift was compared for Zr.", "limits": "There is no silicon channel, gate metal or fixed charge, and the layer was put at the interface by hand. The potentials have no explicit long-range electrostatics. PET-MAD's energies favour large dipoles more than r²SCAN's do, so it probably exaggerates differences between layers. The slab's free faces can set its gap. The melt's height is fixed by an assumed volume for each oxide, which the added thickness mostly repeats.", "note": "This is one small glass. Its step scatters from glass to glass by 0.6 to 1.2 V, depending on the layer, so only the mean of many is a prediction. A state's shares are of its weight inside VASP's PAW spheres, and another division would give other shares.", "zero_of_the_shifts": "The blank only adds HfO₂ to HfO₂, which should shift nothing, yet its vacuum step lies 0.26 ± 0.05 V from that of the stack with no layer, for an unknown cause. So the zero of these shifts is unsure by about that much, and those from the blank were mostly more negative than the measured ones.", "threshold_shift_of_all_cells_V": {"mean": -0.274, "standard_error": 0.07, "cells": 127, "mean_from_the_stack_with_no_layer": -0.013}, "r2SCAN": {"vacuum_step_hafnia_less_silica_eV": -0.276, "slab_gap_eV": 3.939, "highest_filled_state_shares": {"O": 0.95, "Si": 0.0, "Hf": 0.05, "Zr": 0.0, "Eu": 0.0}, "lowest_empty_state_shares": {"O": 0.11, "Si": 0.0, "Hf": 0.41, "Zr": 0.44, "Eu": 0.04}, "threshold_shift_V": -1.565, "largest_force_left_eV_per_angstrom": 0.315, "dopants": {"Eu": {"effective_coordination_number": 5.08, "oxygen_bond_angstrom": 2.312, "share_of_its_oxygens_on_Si": 0.33, "share_of_its_oxygens_on_Hf": 0.76}, "Zr": {"effective_coordination_number": 4.99, "oxygen_bond_angstrom": 2.048, "share_of_its_oxygens_on_Si": 0.63, "share_of_its_oxygens_on_Hf": 0.37}}, "Si_O_Si_bridges": 40, "oxygens_on_one_Si": 16, "O_O_bonds": 0}, "structure_from_the_learned_potentials": {"cell_angstrom": [10.5, 10.5, 30.0], "elements": "O Si O Si O O Si Si O Si O Si O O O O Si O O O O Si Si O O O Si O O O O O Si O O O O Si O O O O Si O O Si Si Si O O O Si O O Si O O O O O O Si Si O O O O O Si Si Si Si O Hf O O Hf O O O Hf Hf O O O Hf O Hf O Hf O O Hf O O O O Hf O O O O O Hf Hf O O Hf Hf O O Hf Hf O Hf O O Hf O O O O O O O O Hf O Hf O Hf O O O O O O Hf O O O Hf Hf Hf O O O O O O O O Zr Zr Eu Eu O O O Eu O Zr O Eu Zr O", "tags": "0011100001111100010101111001100101010111011010111111001101100000000000111122222221121211112122221211111121212222222221211112222111221212111121111111111111111111111111", "positions_angstrom": [[10.264, 2.8, 5.741], [2.263, 7.018, 7.285], [7.213, 7.126, 15.117], [5.354, 3.735, 15.084], [3.2, 8.618, 10.994], [3.798, 2.827, 8.53], [10.419, 5.594, 7.78], [8.931, 3.667, 6.249], [3.517, 6.931, 6.282], [6.003, 6.572, 14.171], [5.974, 2.054, 9.894], [4.374, 2.451, 9.991], [8.27, 4.327, 11.75], [6.333, 10.062, 11.125], [2.628, 7.058, 8.866], [5.298, 7.05, 8.106], [6.586, 6.3, 8.698], [6.957, 3.44, 15.223], [7.691, 7.498, 8.763], [8.754, 6.811, 11.046], [1.378, 5.684, 7.102], [10.344, 1.996, 16.774], [6.214, 10.339, 12.739], [9.267, 2.464, 10.269], [0.783, 0.073, 11.272], [4.754, 1.205, 6.589], [3.985, 2.627, 6.926], [9.532, 2.419, 12.989], [5.683, 2.99, 19.194], [5.816, 10.239, 8.559], [1.142, 0.468, 6.371], [4.855, 7.574, 13.784], [9.658, 3.0, 8.811], [4.613, 10.263, 13.106], [2.437, 2.69, 6.377], [0.423, 4.115, 11.531], [10.167, 6.987, 8.557], [7.557, 5.717, 11.401], [3.958, 3.42, 11.201], [6.783, 1.32, 13.028], [7.506, 3.908, 5.463], [0.751, 8.023, 10.601], [5.646, 0.434, 9.988], [3.308, 9.922, 7.681], [5.262, 5.33, 14.875], [5.055, 7.336, 6.519], [0.322, 9.551, 10.153], [9.065, 7.623, 9.599], [6.476, 5.683, 10.209], [9.458, 1.925, 18.124], [9.246, 9.213, 9.888], [1.363, 5.119, 12.377], [1.452, 8.335, 6.777], [1.031, 9.946, 8.777], [2.28, 7.436, 10.434], [4.019, 0.824, 10.351], [5.306, 8.948, 6.295], [2.17, 6.103, 11.389], [6.962, 6.193, 12.835], [5.923, 6.235, 5.653], [10.247, 4.506, 8.963], [1.723, 9.815, 7.356], [6.281, 4.722, 6.224], [6.855, 5.044, 7.714], [4.933, 3.802, 6.296], [8.547, 2.899, 7.632], [9.44, 5.187, 6.559], [0.447, 2.175, 8.226], [0.943, 2.064, 6.656], [4.836, 10.209, 7.253], [3.446, 3.078, 12.748], [9.535, 3.281, 11.654], [0.805, 10.397, 20.641], [1.002, 9.415, 15.579], [0.685, 6.435, 24.473], [0.68, 8.877, 24.535], [9.435, 2.489, 24.112], [2.431, 6.484, 22.515], [4.18, 6.434, 24.472], [2.432, 1.237, 22.531], [2.431, 7.73, 24.104], [2.45, 7.097, 17.556], [1.18, 2.94, 16.693], [9.431, 9.209, 22.722], [4.351, 5.261, 20.968], [5.934, 2.489, 24.113], [6.19, 0.093, 18.789], [6.025, 1.414, 20.351], [6.229, 7.63, 19.784], [0.465, 8.678, 19.211], [5.928, 6.488, 22.514], [8.035, 2.499, 20.156], [0.684, 5.072, 22.997], [2.432, 3.955, 22.715], [7.683, 8.877, 24.537], [0.682, 3.634, 24.531], [2.693, 8.855, 18.627], [9.432, 7.733, 24.105], [7.672, 5.083, 20.827], [1.33, 6.835, 19.32], [4.145, 0.708, 20.7], [5.42, 9.453, 16.071], [2.579, 3.598, 19.872], [9.451, 1.012, 20.172], [4.182, 10.324, 23.013], [0.58, 5.064, 20.959], [9.435, 6.485, 22.518], [8.568, 6.455, 17.661], [7.683, 10.325, 23.015], [5.934, 3.96, 22.718], [7.683, 1.192, 24.49], [2.433, 2.487, 24.113], [0.682, 10.324, 23.014], [9.436, 3.955, 22.713], [7.686, 5.071, 22.994], [0.686, 1.19, 24.489], [4.18, 8.875, 24.533], [9.446, 4.124, 20.316], [4.183, 1.189, 24.488], [3.654, 5.785, 18.567], [9.377, 9.941, 18.937], [0.55, 8.272, 17.258], [9.509, 5.93, 15.885], [5.933, 9.213, 22.725], [7.686, 3.634, 24.528], [5.933, 1.241, 22.531], [5.931, 7.731, 24.104], [2.696, 1.433, 18.488], [7.396, 9.29, 15.606], [6.867, 5.411, 18.04], [4.182, 5.071, 22.996], [2.431, 9.21, 22.722], [7.68, 10.466, 20.874], [9.433, 1.236, 22.532], [9.173, 7.475, 19.299], [7.68, 6.437, 24.468], [9.58, 8.798, 14.888], [2.461, 5.534, 20.363], [9.281, 4.652, 18.426], [0.281, 2.492, 20.454], [4.182, 3.632, 24.529], [5.995, 5.721, 19.924], [2.246, 1.658, 20.383], [7.508, 9.04, 19.272], [7.804, 0.71, 15.769], [7.703, 8.346, 17.375], [4.768, 3.199, 16.467], [2.003, 9.44, 13.712], [2.637, 1.726, 12.681], [0.128, 0.579, 16.112], [4.686, 3.063, 13.773], [2.441, 4.271, 13.265], [8.076, 2.029, 14.344], [2.64, 10.336, 12.03], [9.088, 7.081, 13.876], [3.074, 3.569, 17.727], [9.472, 3.017, 15.763], [7.116, 9.288, 13.561], [2.834, 10.331, 16.046], [7.382, 3.198, 17.78], [2.637, 7.793, 15.702], [0.433, 4.606, 15.518], [0.405, 5.7, 13.599], [4.018, 10.34, 17.871], [3.92, 9.087, 14.739], [1.798, 5.335, 16.667]]}, "structure_after_r2SCAN": {"cell_angstrom": [10.5, 10.5, 30.0], "elements": "O Si O Si O O Si Si O Si O Si O O O O Si O O O O Si Si O O O Si O O O O O Si O O O O Si O O O O Si O O Si Si Si O O O Si O O Si O O O O O O Si Si O O O O O Si Si Si Si O Hf O O Hf O O O Hf Hf O O O Hf O Hf O Hf O O Hf O O O O Hf O O O O O Hf Hf O O Hf Hf O O Hf Hf O Hf O O Hf O O O O O O O O Hf O Hf O Hf O O O O O O Hf O O O Hf Hf Hf O O O O O O O O Zr Zr Eu Eu O O O Eu O Zr O Eu Zr O", "tags": "0011100001111100010101111001100101010111011010111111001101100000000000111122222221121211112122221211111121212222222221211112222111221212111121111111111111111111111111", "positions_angstrom": [[10.264, 2.8, 5.741], [2.263, 7.018, 7.285], [7.463, 7.241, 15.058], [5.671, 3.785, 15.024], [3.337, 8.679, 10.93], [3.798, 2.827, 8.53], [10.419, 5.594, 7.78], [8.931, 3.667, 6.249], [3.517, 6.931, 6.282], [6.209, 6.628, 14.214], [6.069, 2.126, 9.775], [4.467, 2.492, 9.956], [8.453, 4.372, 11.736], [6.616, 10.207, 11.058], [2.628, 7.058, 8.866], [5.298, 7.05, 8.106], [6.586, 6.3, 8.698], [7.286, 3.573, 15.091], [7.691, 7.498, 8.763], [8.801, 6.84, 11.028], [1.378, 5.684, 7.102], [10.832, 2.136, 16.674], [6.537, 10.412, 12.693], [9.357, 2.474, 10.292], [0.938, 0.085, 11.282], [4.754, 1.205, 6.589], [3.985, 2.627, 6.926], [9.847, 2.516, 12.975], [6.428, 3.153, 19.094], [5.816, 10.239, 8.559], [1.142, 0.468, 6.371], [5.064, 7.63, 13.819], [9.658, 3.0, 8.811], [4.923, 10.302, 13.015], [2.437, 2.69, 6.377], [0.619, 4.174, 11.429], [10.167, 6.987, 8.557], [7.64, 5.713, 11.408], [4.076, 3.476, 11.152], [7.088, 1.392, 13.033], [7.506, 3.908, 5.463], [0.864, 8.033, 10.643], [5.792, 0.5, 9.961], [3.308, 9.922, 7.681], [5.508, 5.401, 15.002], [5.055, 7.336, 6.519], [0.409, 9.554, 10.195], [9.072, 7.648, 9.587], [6.547, 5.674, 10.214], [10.112, 2.19, 18.115], [9.327, 9.212, 9.937], [1.569, 5.15, 12.302], [1.452, 8.335, 6.777], [1.031, 9.946, 8.777], [2.4, 7.486, 10.429], [4.174, 0.869, 10.372], [5.306, 8.948, 6.295], [2.402, 6.142, 11.356], [7.065, 6.157, 12.848], [5.923, 6.235, 5.653], [10.247, 4.506, 8.963], [1.723, 9.815, 7.356], [6.281, 4.722, 6.224], [6.855, 5.044, 7.714], [4.933, 3.802, 6.296], [8.547, 2.899, 7.632], [9.44, 5.187, 6.559], [0.447, 2.175, 8.226], [0.943, 2.064, 6.656], [4.836, 10.209, 7.253], [3.678, 3.142, 12.733], [9.729, 3.344, 11.626], [1.518, 10.667, 20.678], [1.332, 9.478, 15.576], [1.498, 6.747, 24.435], [1.493, 9.189, 24.497], [10.248, 2.801, 24.074], [3.244, 6.796, 22.476], [4.994, 6.746, 24.433], [3.245, 1.549, 22.492], [3.244, 8.042, 24.065], [2.775, 7.251, 17.505], [1.644, 3.072, 16.451], [10.244, 9.521, 22.683], [5.158, 5.662, 20.878], [6.747, 2.801, 24.074], [6.877, 0.356, 18.718], [6.764, 1.658, 20.277], [6.912, 8.155, 19.895], [1.14, 8.988, 19.313], [6.742, 6.8, 22.476], [8.813, 2.842, 20.167], [1.497, 5.384, 22.958], [3.245, 4.267, 22.677], [8.496, 9.189, 24.498], [1.495, 3.946, 24.493], [3.035, 9.165, 18.436], [10.245, 8.045, 24.067], [8.531, 5.42, 20.872], [1.972, 7.147, 19.43], [4.89, 0.982, 20.649], [5.825, 9.552, 16.01], [3.4, 3.851, 19.893], [10.196, 1.325, 20.133], [4.995, 10.636, 22.974], [1.412, 5.291, 20.939], [10.248, 6.797, 22.48], [9.428, 6.832, 17.743], [8.496, 10.637, 22.977], [6.747, 4.272, 22.679], [8.496, 1.504, 24.451], [3.246, 2.799, 24.075], [1.495, 10.636, 22.975], [10.249, 4.267, 22.675], [8.498, 5.383, 22.956], [1.498, 1.502, 24.451], [4.993, 9.187, 24.495], [10.242, 4.415, 20.35], [4.996, 1.501, 24.45], [4.054, 5.997, 18.405], [10.139, 10.261, 18.885], [0.852, 8.258, 17.303], [9.866, 6.069, 15.832], [6.746, 9.525, 22.687], [8.499, 3.946, 24.489], [6.746, 1.553, 22.492], [6.744, 8.043, 24.065], [3.202, 1.673, 18.479], [7.776, 9.345, 15.57], [7.667, 5.868, 18.257], [4.995, 5.383, 22.958], [3.244, 9.522, 22.684], [8.45, 10.779, 20.821], [10.246, 1.548, 22.494], [9.79, 7.854, 19.424], [8.493, 6.749, 24.429], [9.956, 8.866, 14.859], [3.251, 5.81, 20.301], [10.086, 4.995, 18.467], [1.05, 2.774, 20.393], [4.994, 3.944, 24.491], [6.889, 6.267, 20.144], [2.996, 1.97, 20.388], [8.231, 9.407, 19.193], [8.225, 0.744, 15.698], [8.339, 8.566, 17.331], [5.052, 3.086, 16.315], [2.272, 9.516, 13.702], [2.923, 1.753, 12.748], [0.528, 0.692, 16.042], [4.996, 3.25, 13.64], [2.618, 4.3, 13.225], [8.406, 2.114, 14.334], [2.823, 10.39, 12.015], [9.328, 7.178, 13.748], [3.478, 3.794, 17.619], [9.819, 3.142, 15.768], [7.474, 9.351, 13.476], [3.232, 10.496, 15.97], [8.161, 3.63, 17.839], [2.928, 7.988, 15.681], [0.778, 4.753, 15.425], [0.636, 5.774, 13.498], [4.57, 10.617, 17.773], [4.258, 9.26, 14.72], [2.094, 5.54, 16.613]]}, "run_times": ["melt and quench of 2 cells with the learned potential PET-MAD, 64 runs (166 atoms): 3,130 to 5,239 s each on 4 vCPUs (AMD EPYC, Intel Xeon).", "r²SCAN relaxation in VASP, 128 runs (166 atoms): 823 to 12,157 s each on 16 vCPUs (AMD EPYC, Intel Xeon).", "HSE06 single point in VASP, 4 runs (166 atoms): 1,653 to 2,322 s each on 16 vCPUs (AMD EPYC, Intel Xeon)."]}